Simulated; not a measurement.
{"formula": "Ag2Ta4O11", "space_group": "R-3c", "property": "pair of antisites", "of": {"defect": "Ag and Ta on each other's sites", "charge": 0}, "method": {"name": "r²SCAN supercell, relaxed in a fixed cell", "program": "dft", "known_error": "It wasn't checked against measurement; in our tests larger cells changed it by up to 0.52 eV, and may change it by more where the two atoms aren't neighbours or leave their sites."}, "notes": ["Two nearby atoms of unlike elements, from among Ag and Ta, were exchanged in a supercell of 102 atoms that repeats every 10.8 Å, and all atoms were relaxed in the fixed cell.", "Only the neutral defect was calculated, though in a crystal with a gap a charged one may cost less.", "An element's sites are numbered in the order in which the structure lists them.", "The values leave out spin–orbit coupling.", "The remaining notes are on the crystal's structure and ground state.", "r²SCAN puts Cu's and Ag's filled d levels too high, so such a compound's gap is typically 0.8 to 1.5 eV too narrow, and can close."], "values": {"energy_to_exchange_two_nearby_atoms_eV": 3.39}, "structure": {"cell": {"a": 6.213, "c": 36.957}, "sites": [["Ag", "12c", 0, 0, 0.1707], ["Ta", "6b", 0, 0, 0], ["Ta", "18e", 0.3635, 0, 0.25], ["O", "12c", 0, 0, 0.0932], ["O", "18e", 0.752, 0, 0.25], ["O", "36f", 0.0347, 0.2768, 0.531]], "relaxed_in": "r²SCAN", "starting_structure": "a calculated one from the Materials Project"}, "ground_state": {"method": "r²SCAN", "program": "dft", "energy_above_hull_meV_per_atom": 0, "magnetic_order": "none"}, "notes_on_the_results": {"notes": ["The cheapest pair is Ag–Ta1 (3.59 Å), whose exchange takes 3.39 eV.", "The mean distance to the atoms that were nearest to each site goes from 2.61 to 2.05 Å with Ta on Ag's site (6 O, which end at 1.83 to 2.29 Å) and from 1.99 to 2.45 Å with Ag on Ta1's site (6 O, which end at 2.27 to 2.66 Å). The distances that shorten by 0.4 Å or more, to under 3.6 Å, are 1 O–Ta from 2.67 to 1.83 Å, 1 O–Ta from 2.55 to 1.96 Å, 1 O–Ta from 2.67 to 1.99 Å, 1 O–Ta from 2.67 to 2.11 Å, 1 O–Ta from 2.55 to 2.13 Å, 1 Ag–O from 2.67 to 2.27 Å and 18 more, which may include new bonds. In all, 4 O move by 0.7 to 1.0 Å.", "The crystal's gap in r²SCAN is 2.89 eV, and the swap leaves 8.0 electrons in it, about 0.4 eV above the valence band, and 2.0 electrons in it, about 1.0 eV above the valence band. Further filled levels lie up to about 0.2 eV above the valence band.", "One Ta lies 7.0 Å away, about as far as the supercell reaches, yet its bond to one O, which is 5.5 Å from the defect, goes from 1.99 to 2.17 Å. So the distortion may be that of the defect and its copies together, and a lone one's may differ. A learned potential (PET-OMat) gave DFT its first guess. It also pushed the atoms around this pair to look for other minima, and the lowest that it reached in that way led DFT to the form that counts. Also relaxed: Ag–Ta1 (3.59 Å) from its first guess, 0.03 eV higher. Further pairs were relaxed only with that potential, which puts Ag–Ta2 (3.79 Å) and Ag–Ta2 (3.70 Å) higher, though it can misrank them."]}, "run_times": {"this_property": ["The learned potential PET-OMat, relaxations of a supercell with an antisite pair (102 atoms, 3 defect positions): 2.9 min on 16 vCPUs (AMD EPYC).", "r²SCAN relaxation in a fixed cell, 3 runs (102 atoms, 5 k-points): from 36 s (6 steps) to 59 s (7 steps) on 16 vCPUs (AMD EPYC), summing to 2.5 min.", "r²SCAN single point, 6 runs (102 atoms): from 35 s (5 k-points, spin-polarised) to 75 s (18 k-points) on 16 vCPUs (AMD EPYC), summing to 5.4 min.", "r²SCAN single point, 2 runs (34 atoms): 11 s (15 k-points) and 26 s (54 k-points) on 4 vCPUs (AMD EPYC).", "Together these used 2.9 vCPU-hours.", "Its runs, timed or not, include those on the perfect crystal."]}}